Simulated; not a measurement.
{"formula": "CaAgAl", "space_group": "P-6m2", "property": "Bader charges", "method": {"name": "r²SCAN, with Bader's analysis of the density", "program": "our DFT code", "known_error": "In our tests on over 100 crystals, our DFT code's and VASP's mean charges of an element differed by 0.01 e in the median, and by about 0.3 e at most, in perchlorates, where our DFT code's match a calculation with all the electrons."}, "notes": ["A Bader charge is not an oxidation state: in a salt it's usually smaller, and in an alloy it also counts how the atoms share the space.", "Our own script averages the atoms' charges, and gives any maximum of the density on a bond between two like atoms of a non-metal or metalloid to those atoms.", "Electrons between the atoms, as in an electride, count as an atom's unless the density has a maximum there."], "caution": "The crystal's structure or ground state is in some doubt; see the notes after the results.", "values": {"mean_charges_e": {"Ca": 1.37, "Ag": -1.45, "Al": 0.08}, "mean_basin_volumes_Å3": {"Ca": 14.4, "Ag": 31.6, "Al": 22.7}}, "structure": {"cell": {"a": 4.644, "c": 3.679}, "sites": [["Ca", "1a", 0, 0, 0], ["Ag", "1d", "1/3", "2/3", 0.5], ["Al", "1f", "2/3", "1/3", 0.5]], "relaxed_in": "r²SCAN", "starting_structure": "a calculated one from the Alexandria database"}, "ground_state": {"method": "r²SCAN", "program": "our DFT code", "energy_above_hull_meV_per_atom": 56, "magnetic_order": "none"}, "notes_on_the_results": {"notes": ["The remaining notes are on the crystal's structure and ground state.", "Another structure of this formula, one built by analogy with a form of CaAuAl, in space group Pnma, lies 55 meV per atom below the crystal."]}, "run_times": {"this_property": ["Our DFT code, r²SCAN single point with Bader charges (3 atoms, 3,528 k-points): 22 s on 4 vCPUs (Intel Xeon)."]}}